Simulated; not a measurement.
{"formula": "Cs8As2Te", "space_group": "Immm", "property": "relaxed structure and formation energy", "method": {"name": "r²SCAN+rVV10", "program": "dft"}, "notes": ["A learned potential took the relaxation's first steps, and DFT finished it. No distortion of lower symmetry was looked for, except any that an order of spins or orbitals brings, so the crystal may be unstable against one.", "The values with spin–orbit coupling rest on a further run, with no atom moved. All the others leave it out.", "The hull is built from a list of measured and predicted phases of these elements, in the same method. Most of those were relaxed by a learned potential and then loosely by DFT, which in a few left the potential's cell as it was.", "A label such as Cs1 counts that element's sites, in the structure's order.", "The formation energy is relative to bcc Cs, grey As and trigonal Te.", "Our list of phases has no other structure of this formula, so none was compared.", "Without spin–orbit coupling, a narrow gap in r²SCAN+rVV10 of a compound of Sb, Te, Hg or Tl can be too wide as well as too narrow."], "caution": "Some of these results are doubtful; see the notes after them.", "values": {"formation_energy_eV_per_atom": -0.688, "energy_above_hull_meV_per_atom": 0, "cohesive_energy_eV_per_atom": 2.04, "band_gap_eV": 0.6, "gap_is_direct": false, "least_direct_gap_eV": 0.82, "density_g_per_cm3": 4.49, "volume_Å3_per_atom": 45.06, "magnetic_order": "none", "formation_energy_with_spin_orbit_eV_per_atom": -0.688, "band_gap_with_spin_orbit_eV": 0.6, "least_direct_gap_with_spin_orbit_eV": 0.81, "dimensions_of_bonding": 3, "is_polar": false, "nearest_neighbours_Å": {"Cs–As": 3.66, "Cs–Cs": 3.78, "Cs–Te": 3.82}, "neighbours": {"Cs1": "2 As at 3.81 Å, 7 Cs (1 at 3.83, 2 at 4.03 and 4 at 4.14 Å) and 2 Te at 4.02 Å [CsAs₂Te₂ tetrahedron, angles 96 to 120°]", "Cs2": "8 Cs (2 at 3.78, 4 at 3.91 and 2 at 4.03 Å), 2 As at 4.04 Å and 2 Te at 4.23 Å [2 more As at 4.62 Å]", "Cs3": "3 As (2 at 3.66 and 1 at 3.82 Å), 3 Cs (1 at 3.78 and 2 at 3.91 Å) and 1 Te at 3.82 Å [CsAs₃Te tetrahedron, angles 97 to 118°]", "As": "10 Cs at 3.66 to 4.04 Å", "Te": "12 Cs (4 at 3.82, 4 at 4.02 and 4 at 4.23 Å) [TeCs₁₂ cuboctahedron]"}, "lowest_mixture_of_other_formulas": [{"formula": "Cs3As", "space_group": "P6_3cm", "share_of_atoms": 0.727, "formation_energy_eV_per_atom": -0.464, "structure_is_from": "the Materials Project"}, {"formula": "Cs2Te", "space_group": "Pnma", "share_of_atoms": 0.273, "formation_energy_eV_per_atom": -1.257, "structure_is_from": "the Materials Project"}], "energy_above_that_mixture_meV_per_atom": -7}, "structure": {"cell": {"a": 5.966, "b": 9.212, "c": 18.037}, "sites": [["Cs", "4g", 0, 0.2923, 0], ["Cs", "4i", 0, 0, 0.1663], ["Cs", "8l", 0, 0.2252, 0.3413], ["As", "4j", 0.5, 0, 0.3173], ["Te", "2b", 0, 0.5, 0.5]], "relaxed_in": "r²SCAN+rVV10", "before_relaxation": {"source": "a calculated one from the Alexandria database", "space_group": "Immm", "cell": {"a": 6.099, "b": 9.462, "c": 18.564}, "sites": [["Cs", "4g", 0, 0.2939, 0], ["Cs", "4i", 0, 0, 0.1652], ["Cs", "8l", 0, 0.2239, 0.3408], ["As", "4j", 0.5, 0, 0.3188], ["Te", "2b", 0, 0.5, 0.5]]}}, "notes_on_the_results": {"notes": ["With a gap as narrow as this crystal's, r²SCAN+rVV10 can put the wrong valley lowest, as it does in Ge.", "The relaxed crystal is itself among the listed phases, one from Alexandria.", "No moments survive from a start with parallel spins.", "The band gap is indirect, from a point near k = (0.45, 0, 0.93) to Γ. The least direct gap lies at Γ. Here k is in the reciprocal axes of the conventional cell."], "on_the_method": {"known_error": "On compounds with a large volume per atom in our tests, it missed measured formation enthalpies by 0.06 eV per atom and volumes by 1.7% on average. Its competing phases and elements may have used any of our builds. Put on one zero, their energies agreed within 0.13 meV per atom in nine of ten, but about one magnetic run in fifty ended in another state."}}, "run_times": {"relaxation_and_ground_state": ["The learned potential PET-MAD, first guess at the structure, which DFT may not use (11 atoms): 15 s on 4 vCPUs (AMD EPYC).", "r²SCAN+rVV10 single point, 2 runs (11 atoms, 24 k-points): 19 s and 36 s (spin-polarised) on 4 vCPUs (Intel Xeon).", "r²SCAN+rVV10 relaxation, 2 runs (11 atoms): 9 s (45 k-points, 7 steps) and 11 s (80 k-points, 2 steps) on 16 vCPUs.", "r²SCAN+rVV10 single point with band energies, 2 runs (11 atoms, 48 k-points): 15 s (bands at 20 k-points) and 18 s (bands at 79 k-points) on 16 vCPUs (Intel Xeon).", "r²SCAN+rVV10 single point with band energies (11 atoms, 48 k-points, bands at 10 k-points): 24 s on 4 vCPUs (Intel Xeon).", "r²SCAN+rVV10+SOC single point with band energies (11 atoms, 24 k-points, bands at 11 k-points): 16 s on 16 vCPUs (Intel Xeon).", "Together these used 25 vCPU-minutes."]}}